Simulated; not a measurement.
{"film": "amorphous In–Ga–Zn oxide (In:Ga:Zn = 3:1:1)", "defect": "an added H₂ molecule", "series": "H₂ molecules in amorphous In–Ga–Zn oxide (In:Ga:Zn = 3:1:1), from site to site", "method": "Plane-wave PAW DFT in our DFT code, at the one k-point (¼, ¼, ¼) and at the film's own fixed lattice. r²SCAN found the structures, with the middle of a smooth cutoff at 330 eV in the searches and then at 540 eV. HSE06, DD-PBE0 and HISS are single points at those structures, at 510 eV. DD-PBE0 has 1/ε∞ = 0.26 of exact exchange, by the film's calculated ε∞, and HISS is a double range-separated hybrid. An even number of electrons was relaxed without spin, and then tested for a lower magnetic state in r²SCAN, but in the hybrids only at saddles with a narrow gap. \"HSE06, relaxed\" is no single point, but has each structure converged again in HSE06. At each charge DFT relaxed starting structures about the site, and for a full shell that stayed there a learned potential proposed more. The lowest form at the site was taken, which needn't be the lowest in the cell. Where hops were searched, it then settled, step by step, into any lower minimum that it reaches with its electrons kept, either over less than 0.2 eV or, if that minimum is no hop away, by a way no higher than its lowest hop. Values are for the settled form unless they say otherwise. Only intact H₂ was searched, and a split pair may lie lower. Its turning is treated as a harmonic vibration, which is crude in a wide void. A formation energy has the Fermi level at the conduction edge, counts O from ½O₂ and H from ½H₂ at rest, and has Kumagai and Oba's correction for a charge's images. A level (q/q′) is the Fermi level at which those charges tie. Levels are counted from the same method's conduction edge in the perfect cell, with its atoms at rest, so a negative one is in the gap and a positive one in the band. That edge is at Γ, from a 2×2×2 mesh. Electrons that spread over more than a quarter of the atoms are the band's, and give no value. Atoms' shares and charges, lengths and harmonic wavenumbers are r²SCAN's. A free energy adds the ideal gas and three modes for each atom that comes or goes, and no other change in the film's vibrations or edges. To see whether the glass itself had relaxed, each full shell's form was undone, with any missing O put back in the best of up to 25 holes. A form one hop away wasn't, and may include such a gain. It's the end of one of the lowest few hops, and others may end lower. In, Ga and Zn count as bonded to O within 2.65, 2.35 and 2.5 Å, and to H within 2.45, 2.2 and 2.25. A bond to O is broken or made if it passes that by 0.15 Å on both sides. Coordinates are in Å from the O, the vacant site, the H or the middle of two H.", "film's_making": "The film is modelled by 8 cubic, periodic and stoichiometric cells of 168 atoms, with no surface and no hydrogen of their own. A learned potential cooled each from a melt, at 10 K/ps from 1,900 to 700 K, at no pressure. r²SCAN relaxed the cells to zero pressure, though a cube keeps a shear stress of about 1 GPa, and aged them: it put a vacancy (neutral, and +2) or a proton at each O, or a hydride beside each metal atom, relaxed, undid that and relaxed again, and kept any form that was over 0.04 eV lower with no O–O or metal–metal bond. A wider search can still find lower ones. A sputtered or ALD film isn't made so, and its structure may differ.", "known_errors": "At 34 sites r²SCAN's search was repeated with twice the effort and another seed. Of their 60 forms, 49 kept their energy within 0.05 eV. Seven came out lower, by up to 0.4 eV (about 30% of r²SCAN's gap), and four higher, by up to 0.75. Forms in five compositions were relaxed again in cells eight times as large, in r²SCAN at the lower cutoff and with no new search. Some bare vacancies then gave their electrons to the band, and fell by 0.4 to 1.5 eV (30% of r²SCAN's gap or more), so the small cell can hold forms that a film wouldn't. They were all three neutral ones whose filled level lay within 0.3 eV of the conduction edge, three of 13 from there to 0.7, and seven of nine at +1 within 0.6, but none of 13 deeper forms. With electrons kept at the defect, 39 levels moved by 0.05 eV (root mean square; 4% of that gap), and 81 formation energies by 0.06, but 20 others, in which more than five atoms move over 0.5 Å, by 0.18 (15%). At the same structures, 16 r²SCAN levels differed in VASP by 0.04 eV, and 40 formation energies by 0.07 (root mean squares; 3 and 5% of the gap). From each method's conduction edge, 29 levels lay on average 0.57 eV higher in r²SCAN than in the RPA with G₀W₀'s edge, and 0.40 higher in HSE06 (19 and 14% of G₀W₀'s gap). DD-PBE0's and HISS's differed from the RPA's by 2 and 5% of it (root mean squares), though their gaps are 17% wider.", "lab_check": "We found no measured energy of H₂ in such a film, so that is unchecked. In crystalline ZnO, r²SCAN's harmonic H–H stretch was 1.4% under the one that measured lines imply.", "cell": {"atoms": "In42 Ga14 Zn14 O98", "side_Å": 13.04, "film's_density_g/cm³": 6.27}, "site": "cell 6, site 88, an O that was chosen beside its cell's widest void", "cell's_gap_eV": {"r²SCAN": 1.22, "HSE06": 2.29, "DD-PBE0": 3.08, "HISS": 3.23, "HSE06, relaxed": 2.36}, "charges": [{"charge": "0", "starting_structures": "33, of which 2 went to another place or bonding", "hydrogen_is": "H₂", "hydrogen": [{"nearest_O_Å": 2.344, "other_H_Å": 0.747, "Bader_charge_e": -0.04}, {"nearest_O_Å": 2.399, "other_H_Å": 0.747, "Bader_charge_e": 0.02}], "from_the_chosen_site_Å": 2.5, "film's_change": {"furthest_move": "O by 0.77 Å", "move_over_0.5_Å": "1 O"}, "atoms_within_3.5_Å_xyz": "H 0.35 0.03 -0.13; H -0.35 -0.03 0.13; O -1.08 1.85 1.43; O 1.78 -0.91 -1.73; Ga 0.11 -1.21 -2.38; O 1.96 1.62 0.97; O -1.96 -0.91 1.69; Ga 0.42 2.68 0.60; O -1.21 -2.15 -1.30; O -1.06 0.11 -2.81; O 0.79 -2.91 0.81; In -1.37 -2.70 0.83; In 2.47 -2.02 -0.07; O 0.40 2.93 -1.25; In -1.03 0.34 3.03", "H's_wavenumbers_cm⁻¹": [4299, 581, 536, 492, 392, 235], "formation_energy_eV": {"r²SCAN": 0.14, "HSE06": 0.27, "DD-PBE0": 0.26, "HISS": 0.25, "HSE06, relaxed": 0.27}, "to_add_for_a_free_energy_eV": {"for its H, against 0.05 bar of H₂": {"100 °C": 0.61, "250 °C": 0.82, "400 °C": 1.02}}}], "note_on_the_runs": "A run of rough relaxations has up to four, with the time of all and the steps of the longest.", "run_times": ["rough r²SCAN relaxations of a search, in our DFT code, 11 runs (168 to 170 atoms): 49 to 423 s each on 8 vCPUs (AMD EPYC, Intel Xeon).", "relaxations with a learned potential, and not DFT (170 atoms): 8 s on one shared H100.", "r²SCAN relaxation and single point, in our DFT code, 3 runs (168 to 170 atoms): 227 to 318 s each on 8 vCPUs (AMD EPYC, Intel Xeon).", "single points in HSE06, DD-PBE0, HISS, with the search for lower states, in our DFT code, 2 runs (168 to 170 atoms): 37 to 42 s each on one H200.", "HSE06 relaxation and single point, in our DFT code, 2 runs (168 to 170 atoms): 23 to 29 s each on one H200.", "r²SCAN force constants by finite differences, in our DFT code (170 atoms): 629 s on 8 vCPUs (AMD EPYC).", "the molecule H₂ in each method, in our DFT code (2 atoms): 46 s on one H200.", "single points in r²SCAN, HSE06, DD-PBE0, HISS, with the search for lower states, in our DFT code (168 atoms): 120 s on one H200.", "single points in HSE06, with the search for lower states, in our DFT code (168 atoms): 41 s on one H200."]}